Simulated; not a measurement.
{"formula": "RbC2O2", "space_group": "C2/m", "property": "infrared spectrum", "method": {"name": "r²SCAN, from the harmonic vibrations at Γ and the Born charges", "program": "dft", "known_error": "In our tests of r²SCAN on 200 measured infrared and Raman lines of 41 crystals, half of the frequencies were within 1.6% and nine in ten within 7%, soft ones worst, but no intensity was compared with a measurement."}, "notes": ["By symmetry, the optical modes are 8Ag + 7Bg, seen in Raman spectra alone; and 6Au + 6Bu, seen in infrared spectra alone.", "Only a few kinds of bond are examined in naming a mode's motion, so it may also stretch others.", "The lines are at their harmonic, transverse frequencies. Stability away from Γ wasn't calculated. Intensities are areas, averaged over directions and for a mole of the formula as it's written. A relative one has the largest as 100, and is null where symmetry forbids the line. Brackets give the direction of the field that is absorbed. Only the main shares of the kinetic energy are given.", "The remaining notes are on the crystal's structure and ground state.", "The gap in r²SCAN is typically 20 to 30% too narrow, by our tests."], "caution": "Some of these results are doubtful; see the notes after them.", "values": {"infrared_active_lines": 12, "strongest_line_cm-1": 1516, "its_intensity_km_per_mol": 1427, "total_intensity_km_per_mol": 3123, "highest_polar_longitudinal_frequency_cm-1": 1624, "lines": [{"frequency_cm-1": 74, "symmetry": "Ag", "relative_intensity": null, "raman_active": true, "kinetic_energy": "Rb 94%"}, {"frequency_cm-1": 84, "symmetry": "Ag", "relative_intensity": null, "raman_active": true, "kinetic_energy": "Rb 97%"}, {"frequency_cm-1": 84, "symmetry": "Bg", "relative_intensity": null, "raman_active": true, "kinetic_energy": "Rb 89%"}, {"frequency_cm-1": 95, "symmetry": "Bu (⊥ b)", "relative_intensity": 3, "raman_active": false, "kinetic_energy": "Rb 39%, C 32%, O 29%", "motion": "shifts C₄O₄ groups"}, {"frequency_cm-1": 101, "symmetry": "Bg", "relative_intensity": null, "raman_active": true, "kinetic_energy": "O 78%", "motion": "turns C₄O₄ groups"}, {"frequency_cm-1": 116, "symmetry": "Bg", "relative_intensity": null, "raman_active": true, "kinetic_energy": "O 85%", "motion": "turns C₄O₄ groups"}, {"frequency_cm-1": 122, "symmetry": "Bu (⊥ b)", "relative_intensity": 3, "raman_active": false, "kinetic_energy": "Rb 39%, O 31%, C 29%", "motion": "shifts C₄O₄ groups"}, {"frequency_cm-1": 122, "symmetry": "Au (∥ b)", "relative_intensity": 5, "raman_active": false, "kinetic_energy": "Rb 40%, O 35%, C 25%", "motion": "shifts C₄O₄ groups"}, {"frequency_cm-1": 148, "symmetry": "Ag", "relative_intensity": null, "raman_active": true, "kinetic_energy": "O 78%", "motion": "turns C₄O₄ groups"}, {"frequency_cm-1": 172, "symmetry": "Au (∥ b)", "relative_intensity": 0, "raman_active": false, "kinetic_energy": "O 95%", "motion": "bends C₄O₄ groups"}, {"frequency_cm-1": 231, "symmetry": "Bu (⊥ b)", "relative_intensity": 3, "raman_active": false, "kinetic_energy": "O 52%, C 47%", "motion": "bends C₄O₄ groups"}, {"frequency_cm-1": 273, "symmetry": "Ag", "relative_intensity": null, "raman_active": true, "kinetic_energy": "O 99%", "motion": "bends C₄O₄ groups"}, {"frequency_cm-1": 322, "symmetry": "Au (∥ b)", "relative_intensity": 1, "raman_active": false, "kinetic_energy": "O 86%", "motion": "bends C₄O₄ groups"}, {"frequency_cm-1": 336, "symmetry": "Bu (⊥ b)", "relative_intensity": 1, "raman_active": false, "kinetic_energy": "O 85%", "motion": "bends C₄O₄ groups"}, {"frequency_cm-1": 644, "symmetry": "Bg", "relative_intensity": null, "raman_active": true, "kinetic_energy": "O 73%, C 27%", "motion": "bends C₄O₄ groups"}, {"frequency_cm-1": 658, "symmetry": "Bg", "relative_intensity": null, "raman_active": true, "kinetic_energy": "C 86%", "motion": "bends C₄O₄ groups"}, {"frequency_cm-1": 661, "symmetry": "Ag", "relative_intensity": null, "raman_active": true, "kinetic_energy": "C 86%", "motion": "bends C₄O₄ groups"}, {"frequency_cm-1": 717, "symmetry": "Ag", "relative_intensity": null, "raman_active": true, "kinetic_energy": "O 75%, C 25%", "motion": "stretches C–C symmetrically"}, {"frequency_cm-1": 803, "symmetry": "Au (∥ b)", "relative_intensity": 0, "raman_active": false, "kinetic_energy": "C 95%", "motion": "bends C₄O₄ groups"}, {"frequency_cm-1": 857, "symmetry": "Bg", "relative_intensity": null, "raman_active": true, "kinetic_energy": "C 87%", "motion": "bends C₄O₄ groups"}, {"frequency_cm-1": 1080, "symmetry": "Ag", "relative_intensity": null, "raman_active": true, "kinetic_energy": "C 100%", "motion": "stretches C–C antisymmetrically"}, {"frequency_cm-1": 1092, "symmetry": "Bu (⊥ b)", "relative_intensity": 2, "raman_active": false, "kinetic_energy": "C 71%, O 29%", "motion": "stretches C–C"}, {"frequency_cm-1": 1096, "symmetry": "Au (∥ b)", "relative_intensity": 2, "raman_active": false, "kinetic_energy": "C 73%, O 27%", "motion": "stretches C–C"}, {"frequency_cm-1": 1516, "symmetry": "Bu (⊥ b)", "relative_intensity": 100, "raman_active": false, "kinetic_energy": "C 72%, O 28%", "motion": "stretches C–O"}, {"frequency_cm-1": 1528, "symmetry": "Au (∥ b)", "relative_intensity": 99, "raman_active": false, "kinetic_energy": "C 72%, O 28%", "motion": "stretches C–O"}, {"frequency_cm-1": 1622, "symmetry": "Bg", "relative_intensity": null, "raman_active": true, "kinetic_energy": "C 73%, O 27%", "motion": "stretches C–O"}, {"frequency_cm-1": 1796, "symmetry": "Ag", "relative_intensity": null, "raman_active": true, "kinetic_energy": "C 75%, O 25%", "motion": "stretches C–O"}]}, "structure": {"cell": {"a": 10.587, "b": 6.816, "c": 4.544, "beta": 92.59}, "sites": [["Rb", "4i", 0.1541, 0, 0.2942], ["C", "8j", 0.0508, 0.3918, 0.894], ["O", "8j", 0.1114, 0.26, 0.7706]], "relaxed_in": "r²SCAN", "starting_structure": "a calculated one from the Materials Project"}, "ground_state": {"method": "r²SCAN", "program": "dft", "energy_above_hull_meV_per_atom": 247, "magnetic_order": "none"}, "notes_on_the_results": {"notes": ["The second strongest line, at 1528 cm⁻¹, is 99% as strong as the strongest, so a small error could make them change places.", "The Born charges, as means over directions and each element's atoms, are 1.32 for Rb, 0.84 for C and −1.50 for O. A line's dipole needn't follow from the mean Born charges, since their principal values run from −0.77 to 3.21 for C and from −3.10 to −0.67 for O."]}, "run_times": {"this_property": ["r²SCAN DFPT Γ-point phonons, permittivity and Born charges with their ground state (10 atoms, 60 k-points, further k-points of its own for the field's response): 20 s on 16 vCPUs (Intel Xeon)."]}}